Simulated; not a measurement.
{"property": "binding energies and charge levels of a defect pair", "host": "crystalline InGaZnO₄, with Ga and Zn ordered in rows", "formula": "InGaZnO4", "space_group": "P2/m", "defect": "Al on a site of Zn next to an interstitial F", "symbol": "Al_Zn–F_i", "method": "The defects' values and the gaps are calculated by DFT, and not measured. The main ones are the hybrid HSE06's, with PBE0's and r²SCAN's beside them where those were obtained. The program is the DFT code, a plane-wave PAW code, at 420 eV, with one mean-value k-point in each supercell. In every functional the cell is held at r²SCAN's lattice, and the host's sites and the distances between them are r²SCAN's. At each charge r²SCAN relaxed many starts in the small cell (sites, bonds made or broken, spins and random moves), and the best of those in the main cell. HSE06 then relaxed the best few at the charges that might be stable, with further starts where a carrier might settle on one atom. PBE0, whose gap is wider, relaxed HSE06's lowest states again. Charged cells have Kumagai and Oba's correction (Phys. Rev. B 89, 195205), by our own code, with the static permittivity. Band edges are the perfect crystal's in the same functional, a hybrid's from a coarse mesh plus r²SCAN's change to a fine one, and they aren't shifted to the measured gap. As a check of the size, r²SCAN's lowest structures were relaxed again in the large cell. There is no spin–orbit coupling, dispersion term or vibrational energy. Each run's spin is collinear and fixed. Open shells with no net spin were tried only on dangling bonds in a covalent crystal, or where some moments had turned over by themselves. Holes on separate anions were mostly tried only with parallel spins, so their net spin is undecided.", "known_error": "Against 60 measured levels of pairs, most of them in Si and none a deep one in an oxide, this method's HSE06 missed by 0.09 eV on average and by at most 0.42, so close levels or spins may be in the wrong order, and 14 of the 60 came out metastable or at or beyond a band's edge. Against 18 measured binding energies HSE06 missed by 0.21 eV on average and by at most 0.74, nearly always binding too strongly. Other functionals' values weren't checked against measurements. Levels in wide-gap oxides and nitrides are probably less sure, since they move with the share of exact exchange. The large cell moved about 95% of r²SCAN's levels and bindings by 0.09 eV or less, though it tends to move a layered host's further. Searching 61 defects again, with three times the random moves, found a lower state in HSE06 for 5 of them, by 0.2 to 0.5 eV, and at 7 of 183 stable charges.", "definitions": "The two parts are nearest neighbours of their kinds of site, and an interstitial lies beside its partner or on an atom beside it. A binding energy is the separate parts' energy less the pair's, so it's positive where they attract. At a fixed charge the parts share it in the cheapest way that their counted states allow, which may leave a hole (h⁺) or an electron (e⁻) to the crystal. At a given Fermi level each has its own stable charge, and electrons come and go at that level. A neutral defect is the lowest of its neutral state and its charged ones with their carriers given to the crystal, at the band's edge or self-trapped. Each charge has the lowest sites, shape and spin that were found for it, so a level may join states on unlike sites. Levels are thermodynamic. Stable charges, structures and unlabelled values are HSE06's. A level at or just beyond an edge is of a localised state, and may lie inside the real gap, above all where HSE06's is too narrow. Another functional's values are for the same charges, from its own valence band, and may lie outside its own gap. They're left out where no such state was obtained in it, or its lowest isn't counted. A state isn't counted if a carrier has over 30% of its weight spread on the far half of the atoms, so shallow, hydrogen-like levels are missing, and such a donor or acceptor shows as charged across the gap. Nor is one in which the host breaks down at an extreme charge, by joining its anions with more holes than the parts bring or by further atoms leaving their sites, though most that have a milder charge's shape do count, as do most pairs with v_O at +2. Such states weren't searched in full. A state's energy is its cell's less the perfect cell's, with its electrons exchanged at the valence band's top and no reservoir for its atoms. Its nearest atoms are in Å from its middle. An atom's moment is the spin in its share of the cell, which can be a neighbour's dangling bond's. A small v is a vacancy.", "notes_with_values_in_HSE06_unless_they_name_another_method": ["Some of these results are doubtful; see the notes after them."], "band_gap_eV": {"HSE06": 2.98, "PBE0": 3.68, "r2SCAN": 1.78}, "binding_energies": {"at_fixed_charge": [{"reaction": "Al_Zn(+1) + F_i(0) → Al_Zn–F_i(+1)", "binding_eV": {"HSE06": 0.33, "PBE0": 0.34, "r2SCAN": 0.38}}, {"reaction": "Al_Zn(+1) + F_i(-1) → Al_Zn–F_i(0)", "binding_eV": {"HSE06": 0.75, "PBE0": 0.75, "r2SCAN": 0.71, "r2SCAN_in_the_large_cell": 0.72}}], "by_fermi_level_in_HSE06": [{"fermi_level": "the valence band's top", "reaction": "Al_Zn(+1) + F_i(+2) + 2 e⁻ → Al_Zn–F_i(+1)", "doubt": "Undecided, since in HSE06 it would move by +1.4 eV with the rearranged states that aren't counted.", "binding_eV": {"HSE06": -0.12}}, {"fermi_level": "mid-gap", "reaction": "Al_Zn(+1) + F_i(-1) → Al_Zn–F_i(0)", "binding_eV": {"HSE06": 0.75}}, {"fermi_level": "the conduction band's bottom", "reaction": "Al_Zn(+1) + F_i(-1) → Al_Zn–F_i(0)", "binding_eV": {"HSE06": 0.75}}], "between_neutral_defects_in_HSE06": {"binding_eV": {"HSE06": 2.83}, "with_their_carriers_in_the_crystal": ["Al_Zn(+1)"]}}, "stable_charges_in_HSE06": [1, 0], "charge_transition_levels": [{"transition": "(+1/0)", "above_valence_band_eV": {"HSE06": 0.48, "PBE0": 0.87, "r2SCAN": -0.12}, "below_conduction_band_in_HSE06_eV": 2.5}], "parts_alone": {"Al_Zn": {"stable_charges_in_HSE06": [1], "charge_transition_levels": []}, "F_i": {"stable_charges_in_HSE06": [2, 1, 0, -1], "charge_transition_levels": [{"transition": "(+2/+1)", "above_valence_band_eV": {"HSE06": 0.04, "PBE0": 0.41, "r2SCAN": -0.39}, "below_conduction_band_in_HSE06_eV": 2.95}, {"transition": "(+1/0)", "above_valence_band_eV": {"HSE06": 0.42, "PBE0": 0.8, "r2SCAN": -0.15}, "below_conduction_band_in_HSE06_eV": 2.56}, {"transition": "(0/-1)", "above_valence_band_eV": {"HSE06": 0.9, "PBE0": 1.29, "r2SCAN": 0.2, "r2SCAN_in_the_large_cell": 0.2}, "below_conduction_band_in_HSE06_eV": 2.08}]}}, "states": [{"method": "HSE06", "charge": 2, "stable_for_fermi_levels_eV": null, "net_spin_μB": 0, "structure": "One Al lies 0.49 Å from a 5-fold site of Zn, with 4 O at 1.77 to 1.84 Å and 1 F at 1.98 Å. One F lies 0.81 Å from a 4-fold site of O, with 1 O at 1.44 Å, 1 Al at 1.98 Å and 1 In at 2.37 Å. Those two atoms are 1.98 Å apart. Of the host's other atoms, these have drawn apart: In–O from 2.17 to 3.07 Å.", "energy_eV": {"HSE06": 1970.674}, "of_which_Kumagai_Oba_correction_eV": 0.564}, {"method": "HSE06", "charge": 1, "stable_for_fermi_levels_eV": [0.0, 0.48], "net_spin_μB": 1, "structure": "One O lies between the sites, with 1 Al at 1.84 Å, 1 Ga at 1.87 Å and 1 F at 2.14 Å. One Al lies on a 5-fold site of Zn, with 5 O at 1.81 to 2.22 Å and 1 F at 1.83 Å. One F lies between the sites, with 1 Al at 1.83 Å, 1 Ga at 1.90 Å and 2 O at 2.14 to 2.45 Å. A 4-fold site of O is empty, 1.22 Å from the O, 2.14 Å from the Al and 1.29 Å from the F. Its largest moments, in μB, are 0.83 on O.", "energy_eV": {"HSE06": 1970.018}, "of_which_Kumagai_Oba_correction_eV": 0.161, "nearest_atoms": ["O 0.34 -1.03 0.09", "Al 1.10 0.62 -0.19", "F -0.70 0.85 0.02", "O 2.69 -0.22 0.07", "O 1.18 2.41 0.06", "O 0.98 0.56 -2.04", "Ga -0.64 -2.61 -0.16", "Ga -2.59 0.75 -0.14", "O 1.07 0.62 2.03", "Zn -0.65 -0.42 2.45", "O -2.51 2.58 0.10", "Zn -0.64 3.36 -0.17", "O 0.99 -3.46 0.12", "O -2.36 0.48 1.93", "O -0.77 -2.35 2.01", "Zn 2.61 -2.26 -0.15", "O -2.37 0.53 -2.02", "O -0.72 -2.37 -2.05"], "next_state_found": {"method": "HSE06", "higher_by_eV": {"HSE06": 0.02}, "net_spin_μB": 1, "structure": "One Al lies on a 5-fold site of Zn, with 1 F at 1.81 Å and 5 O at 1.84 to 2.09 Å. One F lies between the sites, with 1 Al at 1.81 Å, 1 Ga at 1.89 Å, 1 Zn at 2.20 Å and 3 O at 2.31 to 2.37 Å. Those two atoms are 1.81 Å apart. Of the host's other atoms, these have drawn apart: Ga–O from 1.89 to 3.10 Å. Its largest moments, in μB, are 0.68 on O and 0.22 on O."}}, {"method": "HSE06", "charge": 0, "stable_for_fermi_levels_eV": [0.48, 2.98], "net_spin_μB": 0, "structure": "One Al lies on a 5-fold site of Zn, with 5 O at 1.79 to 2.16 Å and 1 F at 1.84 Å. One F lies between the sites, with 1 Al at 1.84 Å, 1 Ga at 1.90 Å, 1 Zn at 2.12 Å and 3 O at 2.29 to 2.34 Å. Those two atoms are 1.84 Å apart. Of the host's other atoms, these have drawn apart: Ga–O from 1.89 to 3.05 Å.", "energy_eV": {"HSE06": 1970.502}, "of_which_Kumagai_Oba_correction_eV": 0, "nearest_atoms": ["Al 0.85 -0.35 0.02", "F -0.85 0.35 -0.02", "O -0.14 -1.79 0.42", "O 2.50 -1.16 0.22", "O 1.11 1.50 0.26", "O 0.83 -0.38 -1.87", "Ga -2.68 -0.15 0.01", "Zn -0.78 2.47 -0.03", "O 0.97 -0.25 2.17", "O -2.74 1.71 0.26", "O -2.52 -0.38 -1.88", "O -2.48 -0.41 2.01", "O -0.85 2.49 -2.02", "Zn -0.74 -1.41 2.40"], "next_state_found": {"method": "HSE06", "higher_by_eV": {"HSE06": 0.22}, "net_spin_μB": 0, "structure": "One Al lies on a 5-fold site of Zn, with 5 O at 1.80 to 2.01 Å. One F lies between the sites, with 1 Ga at 1.92 Å, 2 Zn at 1.99 to 2.03 Å and 6 O at 2.37 to 2.45 Å. Those two atoms are 3.72 Å apart."}}], "search": {"charges_tried": [-2, -1, 0, 1, 2], "r2SCAN_relaxations_in_the_small_cell": 335, "r2SCAN_relaxations_in_the_main_cell": 24, "HSE06_relaxations": 16}, "host_crystal": {"lattice": "relaxed in r²SCAN", "primitive_cell_Å": ["6.6339 0.0247 0.0277", "-1.6478 2.8541 0.0000", "1.6985 0.9806 8.6079"], "atoms_Å": ["Ga 1.6543 2.8578 0.0470", "In 1.6927 2.8800 5.5759", "Ga 0.0327 1.9216 2.4968", "O 1.6350 2.8467 2.2002", "O 0.0520 1.9327 0.3436", "O 6.6606 1.9428 4.4664", "O 5.0066 0.9878 6.7130", "Zn 1.6929 0.9774 8.5639", "In 5.0097 2.8923 5.5897", "Zn 3.3403 1.9285 2.5878", "O 5.0529 2.9173 2.3209", "O 3.2680 1.8868 0.2505", "O 3.3670 1.9440 4.5695", "O 1.6662 0.9620 6.5822"], "static_permittivity_in_r2SCAN_xx_yy_zz": [9.2, 9.1, 17.2], "supercells": {"small": {"atoms": 84, "nearest_image_Å": 9.9}, "main": {"atoms": 168, "nearest_image_Å": 13.2, "matrix": [[-2, -3, 1], [0, 3, -1], [-1, -3, -1]], "k_point": [0.147, 0.187, -0.292]}, "large": {"atoms": 336, "nearest_image_Å": 17.3}}}, "notes_on_the_results": {"notes_with_values_in_HSE06_unless_they_name_another_method": ["Al_Zn–F_i(+1) has more of the host's atoms off their sites than at 0, so its further carriers may be held by the rearranged host as much as by the defect.", "Al_Zn–F_i(+2) has a state in which atoms of the host have joined or left their sites to take the further holes, which isn't counted. It would lie under the less positive charges for a Fermi level below 0.94 eV.", "F_i(+1) is metastable: in r²SCAN the same atoms are 1.12 eV lower as another defect, which isn't counted and wasn't itself searched. There: One F lies 0.48 Å from a 4-fold site of O, with 1 Ga at 1.89 Å, 2 Zn at 2.05 to 2.41 Å and 1 O at 2.33 Å. One O lies 0.90 Å from a 4-fold site of O, with 1 O at 1.45 Å, 1 Ga at 1.86 Å and 1 Zn at 1.99 Å. Those two atoms are 2.33 Å apart. Of the host's other atoms, these have drawn apart: Ga–O from 1.89 to 2.67 Å.", "In r²SCAN, at some Fermi levels, the atoms of F_i are lower as another defect of charge +1, which isn't counted. There: One F lies 0.48 Å from a 4-fold site of O, with 1 Ga at 1.89 Å, 2 Zn at 2.05 to 2.41 Å and 1 O at 2.33 Å. One O lies 0.90 Å from a 4-fold site of O, with 1 O at 1.45 Å, 1 Ga at 1.86 Å and 1 Zn at 1.99 Å. Those two atoms are 2.33 Å apart. Of the host's other atoms, these have drawn apart: Ga–O from 1.89 to 2.67 Å."]}, "run_times": ["search of many r²SCAN relaxations, four at a time, in the small cell, 9 runs (84 to 85 atoms): 949 to 2,932 s each on 16 vCPUs (AMD EPYC).", "r²SCAN relaxation, in the main cell, 25 runs: 79 to 625 s each on 8 vCPUs (AMD EPYC, Intel Xeon).", "HSE06 band edges, in the primitive cell (14 atoms): 20 s on 32 vCPUs (AMD EPYC).", "r²SCAN band edges, in the primitive cell, 2 runs (14 atoms): 8 to 75 s each on 32 vCPUs (AMD EPYC).", "HSE06 relaxation, in the main cell, 17 runs: 7 to 48 s each on one H100.", "r²SCAN relaxation, in the large cell: 64 s on 32 vCPUs (AMD EPYC).", "r²SCAN relaxation, in the large cell, 2 runs: 8 to 14 s each on one H100.", "PBE0 relaxation, in the main cell, 3 runs: 7 to 14 s each on one H100.", "PBE0 band edges, in the primitive cell (14 atoms): 19 s on 32 vCPUs (AMD EPYC)."]}